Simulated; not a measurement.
{"title": "Bi (adatom) + Sb (top layer) → Bi (top layer) + Sb (adatom), on GaSb(110), with its path", "sort": "an adatom's exchange into the top layer", "process": "epitaxy on GaSb from the vapour, or its doping, pretreatment or contamination", "equation": "Bi (adatom) + Sb (top layer) → Bi (top layer) + Sb (adatom)", "surface": "GaSb(110): unreconstructed, and the face of cleavage rather than the usual one of growth. It is clean. Before the step it holds one adatom, in the lowest place that was found outside the top layer. The displaced atom ends wherever the lowest path that was found leaves it, which needn't be its own lowest place.", "series": [{"series": "an adatom's exchange into the top layer, as the dopant changes (its sublattice: anion sites; crystal: GaSb; face: (110); cover: none)", "what_changes": "the dopant", "here": "Bi"}, {"series": "an adatom's exchange into the top layer, as the crystal changes (dopant: Bi; its sublattice: anion sites; face: (110); cover: none)", "what_changes": "the crystal", "here": "GaSb"}], "method": {"slab": "The slab has 5 atomic layers, and was built at the bulk's r²SCAN+rVV10 lattice constants. Its lowest layer is held, as is the underside's ending of H. The top's reconstruction and cover were chosen, and weren't tested against others. For this record DFT relaxed all but the 24 held atoms of the slab's 73 (BiGa₃₀Sb₃₀H₁₂), in a periodic cell of 12.95 by 12.21 Å at 90° (1.58 nm²) that is 25 Å high.", "dft": "Plane-wave PAW DFT in our DFT code, with a cutoff of 510 eV (around which the plane waves fade out), a 2×2 mesh of k-points shifted from Γ by 0.5 and 0.5 of a step, Gaussian smearing of 0.02 eV and a dipole correction. Structures were converged on r²SCAN+rVV10's own forces, to 0.03 eV/Å unless a doubt says otherwise, by our optimiser, in which a learned potential only chooses the next point. Each energy is then a single point with a search for lower electronic states, magnetic ones included. The values in HSE06-D3(BJ), rev-vdW-DF2 and RPBE are such single points on r²SCAN+rVV10's structures, and not those methods' own minima or saddles. RPBE has no dispersion term, so can put a state that dispersion binds, as it does a large adsorbed molecule, far too high.", "search": "Paths were searched with the potential PET-MAD (PET-MAD-S 1.6, learned from r²SCAN without spin), with D3(BJ) added. It relaxed 30 chains of images to 6 given ends, and found 30 paths, repeats included. 3 of the lowest paths were then tried in DFT. The record gives one that runs downhill from the gas if there is one, and otherwise the lowest, preferring those without side reactions. Each saddle has a negative curvature in DFT, and was followed down on both sides. A lower path, or another reaction altogether, may exist.", "zero_point_terms": "They are harmonic, from the vibrations of 6 atoms at and around the reacting bonds, with all the others held. Each is for r²SCAN+rVV10's own states, and needn't suit a method whose value is between others.", "warnings": "The optimiser's points go through the program's interface for dynamics, which can warn of a trajectory's energy whenever the search jumps to an unrelated structure. A real change of electronic state at a given structure shows against its single point, and is then listed as a doubt."}, "known_errors": ["This sort of step hasn't been checked against measurements. Where 17 of our saddles' energies from the gas were set against experiments, mostly for small molecules on silicon and metals, r²SCAN+rVV10 was off by 0.38 eV on average (70% of their mean size), and too low in 16. On the same structures the error was 0.30 eV (55%) in rev-vdW-DF2, 0.28 eV (51%) in RPBE.", "In 94 random steps of this kind, a second search with two to four times the tries found a path more than 0.1 eV lower, or one with no barrier, in 6, where barriers averaged 1.0 eV. Six slower ones hadn't ended, and neither search can find a mechanism that wasn't among its routes.", "On our structures, mostly of non-metals, VASP's single points repeated 133 of r²SCAN+rVV10's barriers to 0.008 eV on average (1% of their mean size), and 159 reaction energies to 0.012 eV (1%). A finer k-mesh moved such values by under 0.01 eV on average (under 1%), and by 0.17 eV at most.", "Energies are electronic ones, extrapolated to no smearing, with no zero-point, thermal or entropy terms and no spin–orbit coupling. They hold for this slab and coverage, and the slab's size wasn't varied for this case."], "reacting_bonds": {"site_and_mechanism": "the Bi adatom takes a top Sb atom's place, and pushes it out onto the surface"}, "outcome": "Two saddles were found on the path.", "values": [{"quantity": "barrier", "definition": "The energy of saddle 1 less that of the surface before the step. It's the path's largest rise from a minimum to a later saddle.", "eV": {"r²SCAN+rVV10": 0.92, "HSE06-D3(BJ)": 0.92, "rev-vdW-DF2": 0.81, "RPBE": 0.84}, "agreement": "The slab's 3 methods with dispersion span 0.11 eV, or 12% of r²SCAN+rVV10's value.", "zero_point_term_to_add_eV": {"r²SCAN+rVV10": -0.01}}, {"quantity": "reverse barrier", "definition": "The energy of saddle 1 less that of the path's end. It's the largest such rise on the way back from the path's end.", "eV": {"r²SCAN+rVV10": 0.67, "HSE06-D3(BJ)": 0.66, "rev-vdW-DF2": 0.6, "RPBE": 0.63}, "agreement": "The slab's 3 methods with dispersion span 0.07 eV, or 10% of r²SCAN+rVV10's value.", "zero_point_term_to_add_eV": {"r²SCAN+rVV10": 0.0}}, {"quantity": "reaction energy", "definition": "The energy of the path's end less that of the surface before the step. It's negative where the step releases energy. The product is the minimum in which this path ends, and may not be the lowest.", "eV": {"r²SCAN+rVV10": 0.25, "HSE06-D3(BJ)": 0.26, "rev-vdW-DF2": 0.21, "RPBE": 0.21}, "agreement": "The slab's 3 methods with dispersion agree on the sign, and span 0.05 eV, or 20% of r²SCAN+rVV10's value. RPBE, without dispersion, has the same sign as r²SCAN+rVV10.", "zero_point_term_to_add_eV": {"r²SCAN+rVV10": -0.01}}], "rate_constants": {"about": "log₁₀ of rates in s⁻¹ over one saddle at one site, by harmonic transition-state theory. Each takes its method's energies, and r²SCAN+rVV10's quantum vibrations of the atoms that the zero-point terms cover, with those under 50 cm⁻¹ raised to that. The spread is that of the methods with dispersion. It isn't the whole error, since tunnelling, other paths, anharmonic motion and the other atoms' entropy are left out. None is given where a barrier is too low for the theory, or from a molecule that the method binds by under 3kT. They haven't been checked against measurements, and aren't rates of growth or etching.", "tables": [{"of": "From the surface before the step over saddle 1.", "rates": [{"celsius": 400, "log10_per_second": {"r²SCAN+rVV10": 5.5, "HSE06-D3(BJ)": 5.5, "rev-vdW-DF2": 6.4, "RPBE": 6.1}, "spread_in_decades": 0.9}, {"celsius": 550, "log10_per_second": {"r²SCAN+rVV10": 6.8, "HSE06-D3(BJ)": 6.8, "rev-vdW-DF2": 7.5, "RPBE": 7.3}, "spread_in_decades": 0.7}, {"celsius": 700, "log10_per_second": {"r²SCAN+rVV10": 7.7, "HSE06-D3(BJ)": 7.6, "rev-vdW-DF2": 8.3, "RPBE": 8.1}, "spread_in_decades": 0.7}]}, {"of": "Backwards from the path's end over saddle 1.", "rates": [{"celsius": 400, "log10_per_second": {"r²SCAN+rVV10": 7.0, "HSE06-D3(BJ)": 7.1, "rev-vdW-DF2": 7.6, "RPBE": 7.3}, "spread_in_decades": 0.6}, {"celsius": 550, "log10_per_second": {"r²SCAN+rVV10": 7.9, "HSE06-D3(BJ)": 8.0, "rev-vdW-DF2": 8.4, "RPBE": 8.2}, "spread_in_decades": 0.5}, {"celsius": 700, "log10_per_second": {"r²SCAN+rVV10": 8.6, "HSE06-D3(BJ)": 8.6, "rev-vdW-DF2": 8.9, "RPBE": 8.8}, "spread_in_decades": 0.3}]}]}, "states": {"about": "All of these are r²SCAN+rVV10's, unless a key names another method. An atom's number is its place in the cell, and a bonded neighbour is any atom within about 1.3 times the sum of the covalent radii, which at a saddle can be a mere contact. Energies count from the surface before the step, with any arriving gas far away. An imaginary wavenumber is from DFT's curvature along a direction that the optimiser's model gave, so its size is a lower limit. Atoms' moments are Hirshfeld's. A slab's gap and edges are those of the whole thin slab at its k-points, surface states and underside included, so they aren't the material's own. Those points omit Γ, so they can overstate even the slab's gap, and serve only to compare states. The dipole is the whole cell's, and is positive where its positive end is on top.", "in_order": [{"state": "the surface before the step", "is": "a minimum", "energy_eV": 0.0, "bonded_neighbours_Å": {"Sb10": "Ga1 2.66, Ga2 2.66, Ga22 2.69, Bi73 3.16", "Bi73": "Ga7 2.92, Ga8 2.94, Sb10 3.16, Sb4 3.35"}, "bader_charges_e": {"Sb10": -0.38, "Bi73": 0.06}, "moments_muB": {"cell": 1.0, "Bi73": 0.61}, "gap_eV": {"r²SCAN+rVV10": 0.76, "HSE06-D3(BJ)": 1.01}, "band_edges_from_the_vacuum_eV": {"r²SCAN+rVV10": {"highest_filled": -4.84, "lowest_empty": -4.07}, "HSE06-D3(BJ)": {"highest_filled": -4.94, "lowest_empty": -3.93}}, "dipole_e_Å": 0.06}, {"state": "the path's start", "is": "a minimum", "energy_eV": 0.0}, {"state": "saddle 1", "is": "a saddle", "energy_eV": 0.92, "imaginary_wavenumber_per_cm": 55, "bonded_neighbours_Å": {"Sb10": "Ga2 2.60, Ga1 2.64, Bi73 2.96", "Bi73": "Ga22 2.86, Sb10 2.96, Sb20 3.62"}, "bader_charges_e": {"Sb10": -0.29, "Bi73": 0.0}, "moments_muB": {"cell": 1.0, "Bi73": 0.4, "Sb20": 0.13}, "gap_eV": {"r²SCAN+rVV10": 0.45, "HSE06-D3(BJ)": 0.68}, "dipole_e_Å": -0.03, "other_bonds_since_the_reactants": "Ga22–Bi73 formed, and Ga7–Bi73 and Sb10–Ga22 parted"}, {"state": "intermediate 1", "is": "a minimum", "energy_eV": 0.34, "other_bonds_since_the_reactants": "Ga2–Bi73 and Ga22–Bi73 formed, and Sb4–Bi73, Ga7–Bi73, Ga8–Bi73 and Sb10–Ga22 parted"}, {"state": "saddle 2", "is": "a saddle", "energy_eV": 0.39, "imaginary_wavenumber_per_cm": 51, "bonded_neighbours_Å": {"Sb10": "Ga1 2.62, Ga2 2.83, Bi73 2.90", "Bi73": "Ga22 2.74, Ga2 2.85, Sb10 2.90"}, "bader_charges_e": {"Sb10": -0.16, "Bi73": -0.04}, "moments_muB": {"cell": 1.0, "Sb10": 0.32, "Bi73": 0.26, "Ga2": 0.13}, "gap_eV": {"r²SCAN+rVV10": 0.38, "HSE06-D3(BJ)": 0.65}, "dipole_e_Å": 0.05, "other_bonds_since_the_reactants": "Ga2–Bi73 and Ga22–Bi73 formed, and Sb4–Bi73, Ga7–Bi73, Ga8–Bi73 and Sb10–Ga22 parted"}, {"state": "the path's end", "is": "a minimum", "energy_eV": 0.25, "bonded_neighbours_Å": {"Sb10": "Ga1 2.77, Ga2 2.77, Bi73 3.10", "Bi73": "Ga22 2.75, Ga2 2.81, Ga1 2.82, Sb10 3.10"}, "bader_charges_e": {"Sb10": -0.1, "Bi73": -0.14}, "moments_muB": {"cell": 1.0, "Sb10": 0.59}, "gap_eV": {"r²SCAN+rVV10": 0.67, "HSE06-D3(BJ)": 0.95}, "dipole_e_Å": 0.06, "other_bonds_since_the_reactants": "Ga1–Bi73, Ga2–Bi73 and Ga22–Bi73 formed, and Sb4–Bi73, Ga7–Bi73, Ga8–Bi73 and Sb10–Ga22 parted"}]}, "structures": {"about": "Positions in Å of the reacting groups and the atoms that hold them, with the vacuum along +z. The slab is periodic in its plane, so two bonded atoms may be printed a cell apart. The minima and saddles are r²SCAN+rVV10's.", "the path's start": "Ga1 -0.09 11.62 15.54; Ga2 4.41 11.62 15.54; Sb4 2.16 16.37 16.28; Ga7 0.12 5.83 15.83; Ga8 4.19 5.84 15.83; Sb10 2.16 10.31 16.12; Sb20 4.31 7.50 13.79; Ga22 2.16 9.04 13.74; Bi73 2.16 7.39 17.27", "saddle 1": "Ga1 0.08 11.72 15.63; Ga2 4.46 11.81 15.64; Sb4 2.18 16.60 16.30; Ga7 0.01 5.68 15.58; Ga8 4.32 5.91 15.79; Sb10 2.30 11.11 16.91; Sb20 4.41 7.51 13.71; Ga22 2.11 8.81 13.86; Bi73 2.39 8.16 16.64", "saddle 2": "Ga1 0.05 12.04 15.86; Ga2 4.33 11.87 15.82; Sb4 2.16 16.48 16.26; Ga7 -0.01 5.56 15.52; Ga8 4.30 5.58 15.50; Sb10 2.09 12.37 17.47; Sb20 4.29 7.59 13.82; Ga22 2.09 9.12 13.86; Bi73 2.62 9.69 16.49", "the path's end": "Ga1 0.07 11.87 15.83; Ga2 4.25 11.87 15.82; Sb4 2.16 16.42 16.21; Ga7 -0.02 5.53 15.52; Ga8 4.34 5.54 15.52; Sb10 2.16 13.03 17.23; Sb20 4.32 7.58 13.86; Ga22 2.15 9.12 13.78; Bi73 2.16 10.05 16.36"}, "run_times": ["relaxations with the learned potential PET-MAD and D3(BJ), 6 runs (73 atoms): 34 to 84 s each on 8 vCPUs (AMD EPYC, Intel Xeon).", "r²SCAN+rVV10 relaxation in our DFT code, with the learned potential PET-MAD choosing the steps, 6 runs (73 atoms): 201 to 1,460 s each on 16 vCPUs (AMD EPYC).", "r²SCAN+rVV10 single point in our DFT code, with a search for lower electronic states, 14 runs (73 atoms): 219 to 1,012 s each on 16 vCPUs (AMD EPYC, Intel Xeon, Intel Xeon 6975P-C).", "search for the step's paths with the learned potential PET-MAD and D3(BJ), 2 runs (73 atoms): 499 to 3,065 s each on 16 vCPUs (AMD EPYC, Intel Xeon).", "r²SCAN+rVV10 search for saddles and their ends in our DFT code, with the learned potential PET-MAD choosing the steps, 2 runs (73 atoms): 6,124 to 6,893 s each on 16 vCPUs (AMD EPYC, Intel Xeon).", "rev-vdW-DF2 single point in our DFT code, with a search for lower electronic states (73 atoms): 127 s on 16 vCPUs (AMD EPYC).", "RPBE single point in our DFT code, with a search for lower electronic states (73 atoms): 132 s on 16 vCPUs (Intel Xeon).", "HSE06-D3(BJ) single point in our DFT code, with a search for lower electronic states (73 atoms): 892 s on 32 vCPUs (AMD EPYC 9755).", "rev-vdW-DF2 single points on 3 structures in our DFT code, with a search for lower electronic states (73 atoms): 569 s on 16 vCPUs (AMD EPYC).", "RPBE single points on 3 structures in our DFT code, with a search for lower electronic states (73 atoms): 530 s on 16 vCPUs (AMD EPYC).", "HSE06-D3(BJ) single points on 3 structures in our DFT code, with a search for lower electronic states (73 atoms): 2,962 s on 32 vCPUs (AMD EPYC 9755).", "r²SCAN+rVV10 force constants by finite differences in our DFT code, 6 runs (73 atoms): 1,702 to 4,211 s each on 16 vCPUs (AMD EPYC, AMD EPYC 9755, Intel Xeon).", "rev-vdW-DF2 single points on 2 structures in our DFT code, with a search for lower electronic states (73 atoms): 417 s on 16 vCPUs (AMD EPYC).", "RPBE single points on 2 structures in our DFT code, with a search for lower electronic states (73 atoms): 622 s on 16 vCPUs (Intel Xeon).", "HSE06-D3(BJ) single points on 2 structures in our DFT code, with a search for lower electronic states (73 atoms): 53 s on one H100."]}